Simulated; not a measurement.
{"formula": "Rb8Au3O2", "space_group": "P-1", "property": "relaxed structure and formation energy", "method": {"name": "r²SCAN", "program": "our DFT code", "known_error": "On alloys and other crystals with few anions or none in our tests, it missed measured formation enthalpies by 0.05 eV per atom and volumes by 1.5% on average. Its competing phases and elements may have used any of our builds. Put on one zero, their energies agreed within 0.13 meV per atom in nine of ten, but about one magnetic run in fifty ended in another state."}, "notes": ["The values with spin–orbit coupling rest on a further run, with no atom moved. All the others leave it out. In our tests on six compounds, our DFT code and VASP differed by 0.01 eV per atom on average in the coupling's effect on the formation energy.", "The hull is built from a list of measured and predicted phases of these elements, in the same method. Most of those were relaxed by a learned potential and then loosely by DFT, which in a few left the potential's cell as it was.", "In our tests the cohesive energies of 22 transition metals missed by 0.4 eV per atom on average, and a compound carries its elements' errors in proportion.", "The states at the Fermi level are averaged over about 0.1 eV.", "A label such as Rb1 counts that element's sites, in the structure's order.", "The formation energy is relative to bcc Rb, fcc Au and O₂ molecules.", "Our list of phases has no other structure of this formula, so none was compared."], "caution": "Some of these results are doubtful; see the notes after them.", "values": {"formation_energy_eV_per_atom": -0.592, "energy_above_hull_meV_per_atom": 57, "cohesive_energy_eV_per_atom": 2.28, "band_gap_eV": 0.0, "states_at_fermi_level_per_eV_per_atom": 0.22, "unenhanced_sommerfeld_coefficient_mJ_per_K2_per_mol_of_atoms": 0.51, "density_g_per_cm3": 4.96, "volume_Å3_per_atom": 33.65, "magnetic_order": "none", "formation_energy_with_spin_orbit_eV_per_atom": -0.576, "band_gap_with_spin_orbit_eV": 0.0, "states_at_fermi_level_with_spin_orbit_per_eV_per_atom": 0.22, "dimensions_of_bonding": 3, "is_polar": false, "nearest_neighbours_Å": {"Rb–O": 2.81, "Au–Au": 2.84}, "neighbours": {"Rb1": "2 O at 2.81 and 2.96 Å (109° apart), 1 Rb at 3.36 Å and 2 Au at 3.44 and 3.54 Å", "Rb2": "2 O at 2.82 and 3.07 Å, 3 Rb (1 at 3.30, 1 at 3.45 and 1 at 3.52 Å) and 3 Au (1 at 3.50, 1 at 3.51 and 1 at 3.57 Å)", "Rb3": "1 O at 2.81 Å, 3 Au (1 at 3.43, 1 at 3.58 and 1 at 3.65 Å) and 2 Rb at 3.49 and 3.52 Å", "Rb4": "2 O at 2.83 and 2.92 Å (103° apart) and 1 Au at 3.42 Å", "Au1": "2 Au at 2.93 Å (180° apart) and 6 Rb (2 at 3.50, 2 at 3.54 and 2 at 3.58 Å)", "Au2": "2 Au at 2.84 and 2.93 Å (113° apart) and 7 Rb at 3.42 to 3.75 Å", "O": "7 Rb at 2.81 to 3.07 Å"}, "lowest_mixture_of_other_formulas": [{"formula": "Rb3AuO", "space_group": "Pnma", "share_of_atoms": 0.664, "formation_energy_eV_per_atom": -0.772, "structure_is_by_analogy": true}, {"formula": "Rb5Au4", "space_group": "P2_1/c", "share_of_atoms": 0.22, "formation_energy_eV_per_atom": -0.299, "structure_is_by_analogy": true}, {"formula": "Rb9O2", "space_group": "P2_1/m", "share_of_atoms": 0.115, "formation_energy_eV_per_atom": -0.607, "structure_is_from": "the Materials Project"}], "energy_above_that_mixture_meV_per_atom": 57}, "structure": {"cell": {"a": 7.438, "b": 7.579, "c": 9.224, "alpha": 112.66, "beta": 95.93, "gamma": 109.11}, "sites": [["Rb", "2i", 0.1339, 0.1508, 0.6944], ["Rb", "2i", 0.1278, 0.6576, 0.6907], ["Rb", "2i", 0.2697, 0.5525, 0.1661], ["Rb", "2i", 0.4233, 0.0931, 0.363], ["Au", "1a", 0, 0, 0], ["Au", "2i", 0.4203, 0.1502, 0.0122], ["O", "2i", 0.1817, 0.7914, 0.4467]], "relaxed_in": "r²SCAN", "before_relaxation": {"source": "a calculated one from the Alexandria database", "space_group": "P-1", "cell": {"a": 7.91, "b": 8.06, "c": 9.043, "alpha": 113.22, "beta": 97.62, "gamma": 100.92}, "sites": [["Rb", "2i", 0.1275, 0.1663, 0.6968], ["Rb", "2i", 0.1733, 0.719, 0.6905], ["Rb", "2i", 0.279, 0.5523, 0.1989], ["Rb", "2i", 0.3888, 0.0694, 0.3421], ["Au", "1a", 0, 0, 0], ["Au", "2i", 0.4677, 0.1783, 0.0024], ["O", "2i", 0.2058, 0.836, 0.4548]]}}, "notes_on_the_results": {"notes": ["DFT reaches this structure both by itself and after a learned potential has taken the relaxation's first steps. No distortion of lower symmetry was looked for, except any that an order of spins or orbitals brings, so the crystal may be unstable against one.", "The crystal's relaxation moved far from the starting structure.", "The Rb₃AuO in the mixture lies 20 meV per atom below a measured form, which is in space group Pm-3m (COD 1510260).", "No moments survive from a start with parallel spins."]}, "run_times": {"relaxation_and_ground_state": ["The learned potential PET-MAD, first guess at the structure, which DFT may not use (13 atoms): 12 s on 4 vCPUs (Intel Xeon).", "Our DFT code, r²SCAN single point, 5 runs (13 atoms): from 12 s (3×3×3 k-mesh, spin-polarised) to 30 s (210 k-points) on 16 vCPUs (Intel Xeon), summing to 90 s.", "Our DFT code, r²SCAN relaxation, 3 runs (13 atoms): from 7 s (36 k-points, 2 steps) to 2.3 min (36 k-points, spin-polarised, 11 steps) on 16 vCPUs (Intel Xeon), summing to 2.9 min.", "Our DFT code, r²SCAN single point with band energies (13 atoms, 120 k-points, bands at 298 k-points): 56 s on 16 vCPUs (Intel Xeon).", "Our DFT code, r²SCAN single point with density of states (13 atoms, 48 k-points, 384-point k-mesh for the density of states): 26 s on 16 vCPUs (Intel Xeon).", "Our DFT code, r²SCAN+SOC single point with density of states (13 atoms, 48 k-points, 384-point k-mesh for the density of states): 44 s on 16 vCPUs (AMD EPYC).", "Together these used 1.7 vCPU-hours."]}}